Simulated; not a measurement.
{"film": "amorphous In₂O₃", "defect": "one added H", "method": "Plane-wave PAW DFT in VASP 6.6.1, with the potentials In_d, Ga_d_GW, Zn, O and H, at 450 eV, in a periodic amorphous cell of about 72 metal atoms, made self-consistent at the one k-point (¼, ¼, ¼). Each run begins with a rough one in PBEsol, which in a charged cell gives a BRMIX warning, as it starts from neutral atoms. Every run is a single point at a structure that r²SCAN relaxed in our DFT code, in a cell that a learned potential had quenched. A defect's structure is a minimum from a search about one site. It needn't be the lowest there, nor its charge the stable one. The cell has one defect for about 100 O, and a uniform background cancels any charge. Its O are matched to the perfect film's by the least movement, which also names any vacant site, and a distance from the defect is from the nearest of that site and its H. r²SCAN and LAK are meta-GGAs, and HSE06 is a screened hybrid. A quadrupole coupling, as NMR sees it, is C_Q = eQV_zz/h, where V_zz is the largest principal value in size of the electric field gradient at the nucleus, with the atoms at rest and no spin. η is that tensor's asymmetry, from 0 to 1, and near 1 the sign of C_Q means little. Q is 2.85783 for ²H, −25.58 for ¹⁷O, 772 for ¹¹⁵In, 107 for ⁷¹Ga and 122 for ⁶⁷Zn, in mb (Pyykkö, Mol. Phys. 116, 1328, 2018), the last good to 8%. The cores are frozen, so their polarisation is left out. The atoms described are any H, any hydroxyl's O, the nearest metal to any H on metal and, where electrons are trapped, the nearby metal or pair of metals whose spheres gain most s electrons in r²SCAN. Beside an H, those must also match the metals that hold the electrons in our DFT code. If that leaves no O or no metal, the most changed one is added, which is that within 4 Å whose 1s level the defect moves most, up or down. In, Ga and Zn count as bonded to O within 2.65, 2.35 and 2.5 Å, and to H within 2.45, 2.2 and 2.25, and H to O within 1.3.", "film's_making": "The film is modelled by 7 cubic, periodic and stoichiometric cells of 180 atoms, with no surface and no hydrogen of their own. A learned potential cooled each from a melt, at 30 K/ps from 1,900 to 700 K, at no pressure. Most compositions were cooled more slowly, but those like this one then tend to crystallise. 5 more of this film's cells were dropped for beginning to crystallise. r²SCAN relaxed the cells to zero pressure, though a cube keeps a shear stress of about 1 GPa, and aged them: it put a vacancy (neutral, and +2) or a proton at each O, or a hydride beside each metal atom, relaxed, undid that and relaxed again, and kept any form that was over 0.04 eV lower with no O–O or metal–metal bond. A wider search can still find lower ones. A sputtered or ALD film isn't made so, and its structure may differ.", "known_errors": "Against PySCF's r²SCAN with all electrons in 11 small molecules, the gradients at In, Ga and Zn were on average 10 to 12% too small with the usual potentials, and 2 to 4% with semicore ones, which free the next s and p shells. With either they were about 4% too small at O, and 3% too large at H. In four cells of amorphous InGaZnO₄, semicore potentials raised In's by 10%, Ga's by 9% and Zn's by 4%. No value here is corrected for that. In five defects' cells with the usual potentials, a cutoff of 600 eV or four k-points moved an element's in r²SCAN by under 1% on average. No larger cell was tried, and no second code has repeated a film.", "lab_check": "Against seven measured couplings of Zn, Ga and O in crystalline oxides and hydroxides, r²SCAN's median miss was 20%, which misses our bar of 15%, LAK's 20% and HSE06's 18%. r²SCAN's were 20 to 26% too small at three Ga, 43% at the one Zn, and up to 17% too large at three O. With semicore potentials, which we tried afterwards, its median miss was 18%. We found none at In or H, or in a film.", "series": "Quadrupole couplings: added H atoms in amorphous In₂O₃", "cell": {"name": "cell 1, site 163", "atoms_with_no_defect": "In72 O108", "side_Å": 13.46, "film's_density_g/cm³": 6.77}, "charge": "−1", "hydrogen_is": "H on metal", "atoms_within_4_Å_of_the_defect_or_described_below,_by_their_numbers_in_this_cell,_xyz_in_Å": "H 180: 0.00 0.00 0.00; In 9: -1.86 -0.02 0.53; In 44: 0.29 -1.97 -0.35; O 138: -1.58 -1.49 -1.31; O 121: -1.08 -1.61 1.72; O 114: 1.99 1.67 -0.11; O 142: 1.88 -1.52 1.10; O 176: -1.37 1.91 1.37; In 34: 0.64 2.55 1.26; O 172: -2.35 1.36 -1.08; In 54: 0.64 -0.97 2.80; O 144: 1.75 -1.59 -1.89; O 163: 1.35 0.98 2.55; In 11: 3.03 0.28 0.96; In 61: -1.73 0.33 -2.73; O 156: -0.10 1.81 -3.02; O 117: -0.11 3.53 -0.50; In 32: 1.61 2.70 -1.83; O 141: -3.86 -0.43 0.59", "about_this_form": ["This form came from a search for H on metal, which usually isn't the lowest at this charge: in r²SCAN a hydroxyl beside a metal–metal bond is often lower."], "nuclei": [{"nucleus": "²H of atom 180", "is": "an H on metal", "neighbours_(and_how_many_O_each_metal_has)": "In at 1.93 Å (5 O), In at 2.03 Å (6 O); nearest O at 2.53 and 2.59 Å", "C_Q_MHz": {"r²SCAN": -0.025, "LAK": -0.026, "HSE06": -0.026}, "η": {"r²SCAN": 0.9, "LAK": 0.9, "HSE06": 0.93}}, {"nucleus": "¹⁷O of atom 138", "is": "the most changed O within 4 Å", "neighbours_(and_how_many_O_each_metal_has)": "In at 2.15 Å (5 O), In at 2.16 Å (6 O), In at 2.31 Å (6 O), In at 2.37 Å (5 O)", "from_the_defect_Å": 2.53, "in_the_perfect_film": "In at 2.12 Å (6 O), In at 2.21 Å (5 O), In at 2.30 Å (6 O), In at 2.31 Å (6 O)", "moved_from_there_Å": 0.27, "in_the_perfect_film_in_r²SCAN": {"C_Q_MHz": 3.47, "η": 0.27}, "C_Q_MHz": {"r²SCAN": 3.13, "LAK": 2.89, "HSE06": 3.38}, "η": {"r²SCAN": 0.26, "LAK": 0.26, "HSE06": 0.28}}, {"nucleus": "¹¹⁵In of atom 9", "is": "the nearest metal to an H on metal", "neighbours": "O at 2.05, 2.13, 2.16, 2.17 and 2.37 Å; H at 1.93 Å; nearest metal In at 3.03 Å", "from_the_defect_Å": 1.93, "in_the_perfect_film": "O at 2.02, 2.08, 2.11, 2.15 and 2.21 Å; nearest metal In at 3.05 Å", "moved_from_there_Å": 0.23, "in_the_perfect_film_in_r²SCAN": {"C_Q_MHz": 200, "η": 0.74}, "C_Q_MHz": {"r²SCAN": 250, "LAK": 248, "HSE06": 262}, "η": {"r²SCAN": 0.72, "LAK": 0.73, "HSE06": 0.73}}], "other_atoms_within_4_Å": {"columns": "the atom (and its neighbours), its distance from the defect in Å, C_Q in MHz in the perfect film in r²SCAN, the same here in r²SCAN, LAK and HSE06, and η here in r²SCAN", "rows": ["In 44 (6 O and 1 H, was 6 O) 2.03 -156 -109 -107 -116 0.91", "O 121 (In4) 2.59 -2.98 3.41 3.14 3.58 0.68", "O 114 (In3) 2.60 4.31 5.41 5.05 5.70 0.81", "O 142 (In4) 2.66 -2.12 1.88 1.76 1.97 0.92", "O 176 (In4) 2.72 -2.78 -0.62 -0.49 0.71 0.91", "In 34 (6 O) 2.92 -69 158 158 166 0.98", "O 172 (In4) 2.92 2.02 -1.90 -1.74 -2.04 0.73", "In 54 (5 O, was 6 O) 3.03 139 -102 -101 -106 0.93", "O 144 (In3) 3.03 5.93 5.92 5.54 6.19 0.79", "O 163 (In4) 3.05 -2.83 -3.32 -3.11 -3.50 0.52", "In 11 (5 O) 3.19 198 156 -155 164 0.99", "In 61 (6 O) 3.25 -195 -296 -296 -310 0.80", "O 156 (In4) 3.53 1.75 1.56 -1.48 1.71 0.92", "O 117 (In4) 3.57 4.03 2.78 2.55 2.96 0.22", "In 32 (6 O) 3.64 -182 196 194 208 0.92", "O 141 (In3) 3.93 4.77 5.22 4.76 5.56 0.38"]}, "run_times": ["r²SCAN ground state, with core levels and field gradients, in VASP, 2 runs (180 to 181 atoms): 518 to 620 s each on 16 vCPUs (AMD EPYC, Intel Xeon).", "LAK ground state, with core levels and field gradients, in VASP (181 atoms): 995 s on 16 vCPUs (AMD EPYC).", "HSE06 ground state, with core levels and field gradients, in VASP (181 atoms): 2,108 s on 16 vCPUs (Intel Xeon)."]}